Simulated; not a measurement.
{"fragment": "cyclo[CCH2CHCHCHCHCHCH]", "formula": "C8H8", "face": "PtSi(011)", "about": "Part of a network of reactions for the thermal atomic layer deposition of PtSi on itself. The slab was cut from the crystal at rev-vdW-DF2's lattice (a = 5.657, b = 3.626, c = 5.967 Å), and is 8.2 Å thick, with its lowest 50% of atoms held and Si outermost. In rev-vdW-DF2 it had the lowest surface energy of 37 endings of 9 low-index faces that aren't polar, each in its smallest cell, at chemical potentials midway between those of the film's equilibria with its two neighbouring solids. In rev-vdW-DF2's tests of this slab with Cl, CO and an adatom, a finer k-mesh than the energies' moved an energy of adsorption by up to 0.02 eV (1.4%), and more held layers by 0.11 eV (9.7%), where the percentages are of those energies' mean size.", "method": "Plane-wave PAW DFT. rev-vdW-DF2 made the structures and vibrations, from starts that learned potentials proposed, and r²SCAN+rVV10, optB88-vdW and RPBE are single points on those structures. optB88-vdW is close kin to rev-vdW-DF2, so their agreement shows little, and RPBE has no dispersion, so it binds large fragments too weakly. A star marks what is adsorbed. Each fragment is alone in its cell on a clean face, where a film that grows is crowded and rough. Energies are electronic, with no zero-point energy unless they say so. The slab is Pt48Si48, with its lowest 48 atoms held, in a cell of 1.58 nm² by 27.5 Å, with a dipole correction. Its k-mesh is 2×2 shifted for structures and 2×2 shifted for energies, which are extrapolated from a Gaussian smearing of 0.2 eV. Each energy had a search for lower electronic states. rev-vdW-DF2's also tested for a magnet, and the other methods have spin only where it found one. Free molecules and solids were relaxed in rev-vdW-DF2 too, in cells and meshes of their own, and each method has one cutoff for them and the slab. Atoms count as bonded within 1.22 times the sum of their covalent radii plus 0.1 Å, and hollows of different stacking aren't told apart. Wavenumbers are with the slab held still, so by the reduced mass the stretch of a bond to one of its atoms is too low, by up to about half where that atom is much the lighter.", "search": "The learned potential PET-MAD relaxed 112 starts, which were made by docking it at random sites. It then tried 96 changes to the lowest. Another learned potential relaxed 144 more starts. DFT relaxed 4 of the proposed structures.", "known_errors": ["Against 9 binding energies of H, O and small molecules on Ru, Rh and Ir, derived from measurements, the mean absolute error was 0.33 eV (29% of the mean size) in rev-vdW-DF2, 0.49 (43%) in r²SCAN+rVV10, 0.33 (29%) in optB88-vdW and 0.29 (25%) in RPBE. In rev-vdW-DF2, all of them were too strong. RPBE's error is mostly that of NH₃ and two alkanes, which it binds too weakly or not at all. In rev-vdW-DF2, 7 differences between them of over 0.2 eV (0.61 on average) were 25% off, and 100% had the right sign. So rev-vdW-DF2 missed our pass mark (0.2 eV and 25%, with differences under 50% off and 85% right in sign). Trends between faces are barely tested. No measured case had a halogen, a precursor or a large ligand, or was on Mo or a compound.", "A random 75 early fragments were searched again, about three times as hard and from another seed. In rev-vdW-DF2 that found a state over 0.1 eV lower (3% of a mean formation energy) in 6 of them, by at most 0.8 eV. The larger ones among them had had about 50 to 65 starts on PET-MAD, where later ones have 112."], "first_starts_that_became_something_else_on_PET-MAD": {"[CH]1[CH][C]2[CH2][CH][CH][CH]2[CH]1*": 7, "[CH]1[CH][CH][C]2[CH2][CH]2[CH][CH]1*": 4, "[CH]1[CH][CH][CH]2[CH][C]2[CH2][CH]1*": 3, "[C]1[CH2][CH]2[CH][CH][CH][CH][CH]12*": 2, "others": 5}, "formation_energy_eV": {"reaction": "8 CH4(g) → cyclo[CCH2CHCHCHCHCHCH]* + 12 H2(g)", "rev-vdW-DF2": 7.97, "r²SCAN+rVV10": 8.83, "optB88-vdW": 7.81, "RPBE": 10.0, "range": "2.19 eV, 25% of their mean size (1.02 eV without RPBE)", "signs": "agree"}, "in_rev-vdW-DF2": {"bonded": "C to 1 Si (×2)", "bonds_to_the_slab_Å": {"C1–Si(s)": [1.87], "C12–Si(s)": [1.94]}, "own_bonds_Å": {"C1–C2": 1.37, "C2–C4": 1.43, "C4–C6": 1.37, "C6–C8": 1.45, "C8–C10": 1.36, "C10–C12": 1.48, "C1–C14": 1.52, "C12–C14": 1.55}, "bader_charge_e": -1.18, "bader_charges_e": {"C1": -0.72, "C2": -0.01, "C4": -0.02, "C6": -0.02, "C8": -0.02, "C10": -0.04, "C12": -0.57, "C14": 0.04}, "work_function_eV": {"clean": 5.07, "with_it": 4.62}, "largest_move_of_a_slab_atom_Å": 0.1, "poses_and_their_eV_above_it_on_the_structures_mesh": [["C to 1 Si (×2)", 0.0], ["C to 1 Si (×2)", 0.09], ["C to 1 Si (×2)", 0.13]], "structure_Å": "C1 0.00 0.00 1.59; C2 1.13 -0.54 2.13; H3 2.09 -0.25 1.68; C4 1.24 -1.42 3.26; H5 2.20 -1.35 3.79; C6 0.41 -2.41 3.71; H7 0.82 -2.96 4.56; C8 -0.81 -3.02 3.24; H9 -0.92 -4.04 3.63; C10 -1.89 -2.63 2.51; H11 -2.68 -3.39 2.42; C12 -2.25 -1.35 1.86; H13 -3.31 -1.12 2.12; C14 -1.37 -0.12 2.22; H15 -1.25 -0.13 3.31; H16 -1.96 0.78 1.96; Si(s) 0.07 0.85 -0.07; Si(s) -2.32 -1.66 -0.06"}, "run_times": ["a search for a fragment's poses with the learned potential PET-MAD (112 atoms): 787 s on 16 vCPUs (Intel Xeon).", "relaxations with a learned potential, and not DFT (112 atoms): 26 s on one shared H100.", "rev-vdW-DF2 relaxation of a slab, 5 runs (96 to 112 atoms): 43 to 1,456 s each on 16 vCPUs (AMD EPYC, Intel Xeon).", "rev-vdW-DF2 single point on a slab, with a search for lower electronic states, 3 runs (96 to 112 atoms): 36 to 480 s each on 16 vCPUs (AMD EPYC, Intel Xeon).", "r²SCAN+rVV10 single point on a slab, with a search for lower electronic states, 2 runs (96 to 112 atoms): 139 to 151 s each on 16 vCPUs (AMD EPYC).", "optB88-vdW single point on a slab, with a search for lower electronic states, 2 runs (96 to 112 atoms): 39 to 127 s each on 16 vCPUs (AMD EPYC, Intel Xeon).", "RPBE single point on a slab, with a search for lower electronic states, 2 runs (96 to 112 atoms): 25 to 42 s each on 16 vCPUs (AMD EPYC).", "rev-vdW-DF2 force constants of an adsorbate by finite differences in the DFT code, 3 runs (112 atoms): 824 to 3,028 s each on 16 vCPUs (AMD EPYC, Intel Xeon)."]}